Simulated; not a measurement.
{"film": "hydrogenated amorphous silicon carbide (SiC:H) with 42% H", "guest": "Ta", "charge": "0", "method": "Plane-wave PAW DFT in our DFT code, at Γ, in fixed periodic cells with one added atom of the guest. Many starts were proposed by a learned potential, and r²SCAN found every structure here, with a cutoff of 330 eV, coarse grids and a held total spin. Energies are single points at those structures, with a free spin and the program's search for lower electronic states, in r²SCAN, r²SCAN+rVV10 and PBEsol at 570 eV, and in HSE06 and DD-PBE0 at 510 eV. (The cutoffs are smooth, and the program's warnings quote their upper ends, 10% higher.) Another method may prefer another site, spin or path than r²SCAN's. DD-PBE0 is PBE0 with 1/ε∞ of exact exchange, here 0.24. A full shell with a wide gap was tested for a magnetic state only in r²SCAN. There is no spin–orbit coupling, and no thermal or zero-point term. A cell's highest filled and lowest empty Kohn–Sham levels are given where they lie at the guest, shifted for its images, which can put them outside the gap.", "cells": "The film is modelled by 5 periodic cells, with no surface, which were chosen from 12 for a low energy and a wide gap. Each was built from chosen groups, with no dangling bond, by Wooten, Winer and Weaire's bond switching on our own rough springs, at a chosen 1.95 g/cm³, so its chemistry is assumed, and a deposited film has more defects. The learned potential PET-MAD-S 1.6 then relaxed each, with or without a brief anneal, and kept whichever of 70 or more local disturbances lowered it, and r²SCAN+rVV10 relaxed it to zero stress. This record uses 3 of them.", "check_against_measurements": "This film and charge haven't been checked. In the method's main check, which it missed, singly charged ions' barriers in SiO₂ and As₂Se₃ were about a quarter too low. Six looser comparisons were from 56% too low to 31% too high, and four disputed or doubtful measurements were missed by factors of 2 to 9.", "known_errors": "Cells' barriers scatter by a median 21% of their mean. A missed chain leaves a barrier too high, and a missed site too low. Searched twice as hard from another seed, 11 barriers under 2.8 eV moved by a mean of 7% (37% at worst). Higher ones are usually too high: 11 moved by a mean of 12% (39% at worst), mostly downwards. The RPA, at r²SCAN's structures, differed from 113 full shells' barriers by a mean of 4%, and VASP's r²SCAN from 14 barriers by 1%. In cells four times as large, 9 barriers at charge +1 moved by a mean of 1.4%, and 3 other saddles weren't found again. Real films have rarer and deeper traps, and other defects, than a few small cells do.", "film_alone": {"atoms_in_a_cell": {"Si": 40, "C": 44, "H": 60}, "density_g_per_cm3": 1.98, "r²SCAN_permittivity_at_Γ_as_a_median_of_three_cells": {"static": 5.76, "optical": 4.25}, "gap_at_Γ_eV": {"r²SCAN": 3.09, "r²SCAN+rVV10": 3.06, "PBEsol": 2.67, "HSE06": 3.7, "DD-PBE0": 4.37}}, "definitions": "A cell's barrier is the highest top on the lowest chain of hops found that takes the guest from its lowest site to a site at least 10 Å away, and counts from the lowest site. The search, in r²SCAN, pulled the guest from the low sites in many directions, ran elastic bands between some of them, converged the saddles that mattered, and relaxed to both sides of each. The other methods were run only at the first site and r²SCAN's one or two highest tops, so they can miss their own highest. It's that atom's own barrier, with no field and no other defect. The charge is the whole cell's, and the barrier has no correction for its images. The film's strain energy is that of its atoms as they stand, with the guest taken away, over the untouched film. Its lasting change compares the last site with the first, each emptied and relaxed. Two of the film's atoms count as bonded up to 0.33 Å over their covalent radii's sum, unless both are Si, Ge, B or P and they share two or more N, O or C neighbours. A bond is listed as broken or made only if their distance also changes by over 0.5 Å, and a metal's contacts with metals, Si or Ge aren't listed.", "this_charge's_mean_energy_over_the_stablest_at_mid-gap_eV": {"r²SCAN": 0.0, "HSE06": 0.0}, "mean_barrier_eV": {"r²SCAN": 3.83, "r²SCAN+rVV10": 3.8, "PBEsol": 3.47, "HSE06": 3.83, "DD-PBE0": 3.84}, "methods_spread_percent_of_r²SCAN's": 10, "methods_agree_on_the_cells'_order": false, "rates": {"about": "log₁₀ of the rate a second of such a move, from each method's mean barrier, with an assumed prefactor of 10¹³ a second, no field, and the film and the charge unchanged. An error of 0.2 eV is 1.5 powers of ten at 400 °C.", "100 °C": {"r²SCAN": -38.7, "r²SCAN+rVV10": -38.3, "PBEsol": -33.9, "HSE06": -38.7, "DD-PBE0": -38.9, "r²SCAN's_slowest_and_fastest_cells": [-42.2, -35.5]}, "400 °C": {"r²SCAN": -15.7, "r²SCAN+rVV10": -15.5, "PBEsol": -13.0, "HSE06": -15.7, "DD-PBE0": -15.7, "r²SCAN's_slowest_and_fastest_cells": [-17.6, -13.9]}}, "by_cell": {"cell 1": {"search": "3 paths that a learned potential proposed, 517 pulls (178 of them drawing together atoms of the film that had lost a bond) and 29 bands met 391 sites and 32 converged saddles, in 32,465 force calls, of which the last 714 gained little or nothing.", "barrier_eV": {"r²SCAN": 3.59, "r²SCAN+rVV10": 3.58, "PBEsol": 3.42, "HSE06": 3.58, "DD-PBE0": 3.59}, "r²SCAN": {"lowest_site": {"film's_bonds_changed": {"broken": {"C–H": 1}}, "neighbours_Å": "H 1.77, H 1.80, H 1.85, C 2.38, C 2.50, Si 2.72", "cell's_moment_μB": 1.0, "guest's_Hirshfeld_moment_μB": 0.63, "highest_filled_level": {"over_the_film's_valence_edge_eV": 1.0, "share_on_the_guest": 0.42}, "lowest_empty_level": {"over_the_film's_valence_edge_eV": 2.26, "share_on_the_guest": 0.3}, "film's_strain_energy_eV": 6.71, "atoms_within_3.6_Å_of_the_guest_xyz": "H 1.30 -0.50 1.10; H 0.61 1.35 1.03; H 1.63 -0.55 -0.70; C -0.38 -2.34 0.19; Si 0.92 -0.34 -2.20; C -2.05 1.28 -0.63; H -1.86 1.73 0.35; Si -0.76 1.77 -1.92; Si 0.59 2.75 -0.20; H 2.81 0.51 0.72; Si -2.90 -0.42 -0.51; C -2.81 -1.30 1.22; Si -1.40 -2.58 1.70; Si -1.72 -2.90 -1.01; C -2.49 -1.47 -2.05; H 0.42 -1.74 3.06"}, "highest_top": {"distance_from_the_lowest_site_Å": 9.1, "film's_bonds_changed_since_then": {"broken": {"Si–H": 3}, "made": {"Si–H": 2, "C–H": 1}}, "neighbours_Å": "H 1.75, H 1.75, H 1.94, H 1.95, H 2.18, Si 2.90", "cell's_moment_μB": 1.0, "guest's_Hirshfeld_moment_μB": 0.7, "highest_filled_level": {"over_the_film's_valence_edge_eV": 1.15, "share_on_the_guest": 0.28}, "lowest_empty_level": {"over_the_film's_valence_edge_eV": 2.49, "share_on_the_guest": 0.44}, "film's_strain_energy_eV": 6.16, "atoms_within_3.6_Å_of_the_guest_xyz": "H -0.69 1.37 -0.84; H -1.41 0.50 0.91; H 1.82 -0.24 0.63; H -1.60 -0.07 -1.10; H 1.04 -1.60 -1.06; C 2.40 0.63 0.08; H -2.15 -1.24 0.88; C 0.49 -1.68 -2.04; C -0.03 1.82 -1.99; Si -1.24 -0.97 -2.36; Si 0.45 -0.78 2.75; H 0.57 1.62 2.87; H 3.21 0.50 0.81; Si 2.17 2.58 0.26; C -2.40 -2.30 0.92; Si 3.16 -0.02 -1.60; H -2.01 2.88 -0.52; Si -0.71 3.30 -1.11"}, "hops": [{"top_eV": 3.22, "neighbours_at_the_top_Å": "H 1.81, H 1.91, H 2.12, Si 2.36, Si 2.41, C 2.58, Si 2.61, Si 2.71", "next_site_eV": 0.28, "neighbours_there_Å": "H 1.79, H 1.79, H 2.08, Si 2.31, Si 2.39, C 2.49, Si 2.62, Si 2.73", "guest_moves_Å": 1.9, "film's_largest_move_Å": 2.0, "lesser_sites_passed": 5}, {"top_eV": 3.35, "top_is": "the highest point of a pull or a band, as no saddle converged", "neighbours_at_the_top_Å": "H 2.01, C 2.09, H 2.12, Si 2.53", "next_site_eV": 2.04, "neighbours_there_Å": "H 1.74, H 2.03, C 2.14, C 2.36, Si 2.44, C 2.58", "guest_moves_Å": 3.7, "film's_largest_move_Å": 2.1, "lesser_sites_passed": 4}, {"top_eV": 3.44, "neighbours_at_the_top_Å": "H 1.72, H 1.89, H 2.11, H 2.24, C 2.36, Si 2.58", "next_site_eV": 1.52, "neighbours_there_Å": "H 1.75, H 1.77, H 2.10, H 2.27, Si 2.51, Si 2.63", "guest_moves_Å": 2.9, "film's_largest_move_Å": 2.5, "lesser_sites_passed": 2}, {"top_eV": 3.23, "top_is": "the highest point of a pull or a band, as no saddle converged", "neighbours_at_the_top_Å": "H 1.79, H 1.93, H 2.01, C 2.03, H 2.42, Si 2.53", "next_site_eV": 1.04, "neighbours_there_Å": "H 1.74, H 1.79, H 1.97, H 2.15, C 2.16, Si 2.52", "guest_moves_Å": 0.3, "film's_largest_move_Å": 2.4, "lesser_sites_passed": 1}, {"top_eV": 2.34, "neighbours_at_the_top_Å": "H 1.73, H 1.75, H 2.24, H 2.27, C 2.33, H 2.50, Si 2.52, H 2.60", "next_site_eV": 0.35, "neighbours_there_Å": "H 1.76, H 2.06, C 2.14, C 2.25, H 2.27, H 2.28, Si 2.65", "guest_moves_Å": 2.4, "film's_largest_move_Å": 2.4, "lesser_sites_passed": 1}, {"top_eV": 3.59, "neighbours_at_the_top_Å": "H 1.75, H 1.75, H 1.94, H 1.95, H 2.18, Si 2.90", "next_site_eV": 1.59, "neighbours_there_Å": "H 1.75, H 1.76, H 2.03, H 2.10, C 2.10, H 2.43, Si 2.56, C 2.97", "guest_moves_Å": 2.3, "film's_largest_move_Å": 2.2, "lesser_sites_passed": 5}], "film's_bonds_changed_at_the_end": {"broken": {"Si–H": 2, "C–H": 1}, "made": {"Si–H": 2, "C–H": 1}}, "lasting_change_in_the_film_eV": 2.26}}, "cell 2": {"search": "9 paths that a learned potential proposed, 308 pulls (120 of them drawing together atoms of the film that had lost a bond) and 15 bands met 226 sites and 35 converged saddles, in 17,698 force calls, of which the last 7,614 gained little or nothing.", "barrier_eV": {"r²SCAN": 4.09, "r²SCAN+rVV10": 4.03, "PBEsol": 3.46, "HSE06": 4.12, "DD-PBE0": 4.12}, "r²SCAN": {"lowest_site": {"film's_bonds_changed": {"broken": {"Si–C": 3}, "made": {"Si–Si": 1}}, "neighbours_Å": "H 1.89, C 2.08, C 2.15, C 2.21, Si 2.41", "cell's_moment_μB": 1.0, "guest's_Hirshfeld_moment_μB": 0.71, "highest_filled_level": {"over_the_film's_valence_edge_eV": 1.02, "share_on_the_guest": 0.54}, "lowest_empty_level": {"over_the_film's_valence_edge_eV": 2.41, "share_on_the_guest": 0.36}, "film's_strain_energy_eV": 5.26, "atoms_within_3.6_Å_of_the_guest_xyz": "H -0.43 1.74 0.59; C -1.25 -1.64 0.22; C -0.23 1.04 -1.87; C 1.89 0.53 1.03; H -1.88 -1.29 -0.62; Si 2.16 -1.05 0.12; Si 0.95 2.05 1.28; H -0.41 -0.43 3.04; H -2.24 2.25 -0.55; Si -0.84 -0.15 -3.17; Si 1.46 1.53 -2.52; Si -1.43 2.53 -1.77; H -1.73 0.70 2.88; Si -0.69 -3.34 -0.38; Si -2.41 -1.82 1.65"}, "highest_top": {"distance_from_the_lowest_site_Å": 5.3, "film's_bonds_changed_since_then": {"broken": {"Si–Si": 1, "Si–C": 1, "Si–H": 1}, "made": {"Si–C": 3}}, "neighbours_Å": "H 1.78, H 2.01, H 2.02, H 2.13, Si 2.38, H 2.40, C 2.47, Si 2.53", "cell's_moment_μB": 1.0, "guest's_Hirshfeld_moment_μB": 0.61, "highest_filled_level": {"over_the_film's_valence_edge_eV": 0.99, "share_on_the_guest": 0.35}, "lowest_empty_level": {"over_the_film's_valence_edge_eV": 2.12, "share_on_the_guest": 0.3}, "film's_strain_energy_eV": 6.42, "atoms_within_3.6_Å_of_the_guest_xyz": "H -1.11 1.40 -0.06; H 0.88 -1.59 0.87; H -0.29 -0.98 -1.75; H -1.83 -1.09 -0.08; Si 0.39 2.10 -1.05; H 0.91 1.79 1.32; C 0.67 -1.56 -1.73; C 2.45 0.21 -0.20; Si 1.96 -1.52 -0.28; Si -0.75 0.45 2.38; H -1.83 1.11 -2.10; C 0.78 2.78 0.82; C -0.89 1.50 -2.48; H -0.35 0.67 -2.95; H 0.29 -2.58 -1.83; Si -2.83 -1.00 1.14; C -1.79 -1.08 2.63; H -1.14 -1.95 2.57; H 1.26 -0.45 3.31"}, "hops": [{"top_eV": 1.74, "neighbours_at_the_top_Å": "H 1.78, C 2.08, C 2.09, H 2.31, Si 2.51, Si 2.72", "next_site_eV": 0.68, "neighbours_there_Å": "H 1.79, C 2.07, C 2.15, H 2.35, Si 2.47, Si 2.67", "guest_moves_Å": 0.9, "film's_largest_move_Å": 1.8, "lesser_sites_passed": 1}, {"top_eV": 2.97, "top_is": "the highest point of a pull or a band, as no saddle converged", "neighbours_at_the_top_Å": "H 1.75, H 1.79, H 1.82, Si 2.56, Si 2.67, C 2.83", "next_site_eV": 1.02, "neighbours_there_Å": "H 1.76, H 1.78, H 1.94, C 2.26, H 2.30, Si 2.56, Si 2.56", "guest_moves_Å": 0.7, "film's_largest_move_Å": 2.7, "lesser_sites_passed": 5}, {"top_eV": 3.22, "neighbours_at_the_top_Å": "H 1.76, H 1.83, C 2.21, Si 2.32, Si 2.54, H 2.55", "next_site_eV": 1.27, "neighbours_there_Å": "H 1.80, H 2.11, C 2.14, H 2.21, C 2.33, Si 2.49, Si 2.66", "guest_moves_Å": 2.2, "film's_largest_move_Å": 2.2, "lesser_sites_passed": 1}, {"top_eV": 3.19, "neighbours_at_the_top_Å": "H 1.78, C 1.99, C 2.06, H 2.17, Si 2.42, Si 2.51", "next_site_eV": 1.95, "neighbours_there_Å": "H 1.78, C 2.08, C 2.10, H 2.23, Si 2.40, Si 2.50", "guest_moves_Å": 2.5, "film's_largest_move_Å": 2.0, "lesser_sites_passed": 5}, {"top_eV": 4.09, "neighbours_at_the_top_Å": "H 1.78, H 2.01, H 2.02, H 2.13, Si 2.38, H 2.40, C 2.47, Si 2.53", "next_site_eV": 1.58, "neighbours_there_Å": "H 1.80, H 1.94, H 2.04, C 2.23, H 2.40, Si 2.68, Si 2.69", "guest_moves_Å": 2.5, "film's_largest_move_Å": 2.0, "lesser_sites_passed": 2}, {"top_eV": 3.58, "top_is": "the highest point of a pull or a band, as no saddle converged", "neighbours_at_the_top_Å": "H 1.78, H 1.83, H 2.02, C 2.40, H 2.41, Si 2.61, Si 2.89", "next_site_eV": 2.46, "neighbours_there_Å": "H 1.76, H 1.76, H 1.98, H 2.24, C 2.35, Si 2.46, Si 2.57", "guest_moves_Å": 4.4, "film's_largest_move_Å": 3.0, "lesser_sites_passed": 4}], "film's_bonds_changed_at_the_end": {"broken": {"Si–Si": 1, "Si–H": 2}, "made": {"Si–C": 3}}, "lasting_change_in_the_film_eV": -0.63}}, "cell 3": {"search": "12 paths that a learned potential proposed, 558 pulls (241 of them drawing together atoms of the film that had lost a bond) and 18 bands met 393 sites and 62 converged saddles, in 32,569 force calls, of which the last 5,234 gained little or nothing.", "barrier_eV": {"r²SCAN": 3.8, "r²SCAN+rVV10": 3.79, "PBEsol": 3.52, "HSE06": 3.81, "DD-PBE0": 3.82}, "r²SCAN": {"lowest_site": {"film's_bonds_changed": {"broken": {"Si–C": 2, "C–H": 1}, "made": {"Si–H": 1}}, "neighbours_Å": "C 2.05, C 2.25, H 2.27, C 2.27, H 2.35, Si 2.42", "cell's_moment_μB": 1.0, "guest's_Hirshfeld_moment_μB": 0.45, "highest_filled_level": {"over_the_film's_valence_edge_eV": 1.11, "share_on_the_guest": 0.31}, "lowest_empty_level": {"over_the_film's_valence_edge_eV": 1.99, "share_on_the_guest": 0.27}, "film's_strain_energy_eV": 5.36, "atoms_within_3.6_Å_of_the_guest_xyz": "C 0.46 0.87 1.80; C -0.35 0.22 -2.21; H 1.69 -1.47 -0.37; C -1.60 1.62 0.00; H 0.86 -1.64 1.44; Si 1.55 1.72 -0.72; H -1.10 -2.16 1.02; Si -1.84 0.94 1.67; H -0.49 -0.82 -2.55; Si 2.69 -0.31 -0.59; Si -2.06 0.88 -1.64; H -2.24 -1.48 -0.94; Si 0.78 -0.72 2.65; C -2.96 -0.68 -1.16; Si -1.90 -1.91 2.28; Si 1.12 2.60 2.14"}, "highest_top": {"distance_from_the_lowest_site_Å": 6.5, "film's_bonds_changed_since_then": {"broken": {"Si–C": 2}, "made": {"Si–C": 3}}, "neighbours_Å": "H 1.85, C 2.17, C 2.26, C 2.31, Si 2.40, Si 2.48", "guest's_Bader_charge_e": 1.32, "cell's_moment_μB": 1.0, "guest's_Hirshfeld_moment_μB": 0.98, "highest_filled_level": {"over_the_film's_valence_edge_eV": 1.4, "share_on_the_guest": 0.26}, "film's_strain_energy_eV": 5.68, "atoms_within_3.6_Å_of_the_guest_xyz": "H 1.29 -0.78 1.06; C -0.99 1.81 0.66; C -2.07 -0.85 -0.35; C 1.22 -0.99 -1.68; Si 1.01 1.81 -1.21; Si 1.64 -1.85 -0.18; Si -2.07 0.42 1.31; Si -1.33 -2.64 -0.63; C 0.33 -3.13 0.19; H -1.88 -0.46 2.50; H 0.94 0.30 3.03; H -3.02 -1.15 0.14; Si -2.60 0.18 -1.92; Si -0.09 -1.31 -2.97; Si -0.05 2.63 1.99; Si -1.62 2.84 -0.76; C -1.17 0.20 -3.23; C 1.00 1.39 3.06"}, "hops": [{"top_eV": 1.29, "neighbours_at_the_top_Å": "H 1.85, C 1.99, C 2.19, C 2.21, H 2.28, Si 2.42", "next_site_eV": 0.78, "neighbours_there_Å": "H 1.78, C 2.05, C 2.13, H 2.16, C 2.32, Si 2.53", "guest_moves_Å": 0.1, "film's_largest_move_Å": 2.1}, {"top_eV": 3.01, "neighbours_at_the_top_Å": "H 1.80, C 1.84, H 2.11, H 2.31", "next_site_eV": 1.61, "neighbours_there_Å": "H 1.77, C 1.88, H 1.93, H 2.01, H 2.20, H 2.27", "guest_moves_Å": 3.6, "film's_largest_move_Å": 2.3}, {"top_eV": 2.8, "neighbours_at_the_top_Å": "H 1.86, C 1.90, H 1.92, H 1.95, H 2.20, H 2.25, H 2.38", "next_site_eV": 1.01, "neighbours_there_Å": "H 1.78, H 2.16, C 2.20, C 2.21, H 2.36, Si 2.47, Si 2.73", "guest_moves_Å": 2.1, "film's_largest_move_Å": 2.0, "lesser_sites_passed": 3}, {"top_eV": 3.8, "neighbours_at_the_top_Å": "H 1.85, C 2.17, C 2.26, C 2.31, Si 2.40, Si 2.48", "next_site_eV": 2.21, "neighbours_there_Å": "C 2.16, C 2.19, C 2.35, C 2.38, Si 2.40, C 2.46, Si 2.50, Si 2.53, Si 2.55, C 2.89", "guest_moves_Å": 3.6, "film's_largest_move_Å": 1.4, "lesser_sites_passed": 2}, {"top_eV": 3.07, "top_is": "the highest point of a pull or a band, as no saddle converged", "neighbours_at_the_top_Å": "C 2.08, C 2.11, Si 2.37, C 2.44, Si 2.47, C 2.54, Si 2.71, C 2.74", "next_site_eV": 1.25, "neighbours_there_Å": "C 2.09, C 2.14, C 2.18, C 2.21, Si 2.40", "guest_moves_Å": 1.3, "film's_largest_move_Å": 2.0}, {"top_eV": 1.76, "top_is": "the highest point of a pull or a band, as no saddle converged", "neighbours_at_the_top_Å": "C 2.11, C 2.12, C 2.18, Si 2.43, C 2.55", "next_site_eV": 1.26, "neighbours_there_Å": "H 1.99, C 2.14, C 2.18, C 2.23, C 2.31, H 2.36, Si 2.46", "guest_moves_Å": 1.3, "film's_largest_move_Å": 0.9, "lesser_sites_passed": 1}], "film's_bonds_changed_at_the_end": {"broken": {"Si–C": 2, "Si–Si": 1}, "made": {"Si–Si": 1, "Si–C": 2}}, "lasting_change_in_the_film_eV": -1.43}}}, "doubts": ["Some of these results are doubtful; see the notes after them."], "notes_on_the_results": {"doubts": ["In cell 1 the guest leaves the film damaged, so a lower way probably exists, which may be a collective one.", "The search in cell 1 was still finding lower chains or sites near its end.", "In cell 2 the guest leaves the film damaged, so a lower way probably exists, which may be a collective one."]}, "run_times": ["further relaxations at one charge, in r²SCAN at the searches' cutoff, in our DFT code, 3 runs (145 atoms): 140 to 183 s each on one H100.", "a stretch of the search for hops, in r²SCAN at the searches' cutoff, in our DFT code, 9 runs (145 atoms): 530 to 4,222 s each on one H100.", "searches for saddles and their ends with a learned potential, and not DFT, 6 runs (145 atoms): 306 to 813 s each on one shared H100.", "saddles from proposed paths, in r²SCAN at the searches' cutoff, in our DFT code, 3 runs (145 atoms): 214 to 682 s each on one H100.", "bands that could complete a lower chain, in r²SCAN at the searches' cutoff, in our DFT code, 4 runs (145 atoms): 41 to 171 s each on one H100.", "single points in r²SCAN, with the search for lower states, in our DFT code, 12 runs (144 to 145 atoms): 40 to 711 s each on 8 vCPUs (AMD EPYC 9755).", "single points in r²SCAN, then r²SCAN+rVV10, then PBEsol, with the search for lower states, in our DFT code, 7 runs (145 atoms): 147 to 256 s each on 8 vCPUs (AMD EPYC 9755).", "single points in HSE06, then DD-PBE0, with the search for lower states, in our DFT code, 7 runs (145 atoms): 23 to 29 s each on one H100.", "relaxations of the film with the guest taken out, in r²SCAN at the searches' cutoff, in our DFT code, 3 runs (144 atoms): 192 to 318 s each on 4 vCPUs (AMD EPYC 9755)."]}